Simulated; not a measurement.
{"series": "N going under Ru(10-11)", "what_changes": "the coverage", "about": "These values are gathered from the members' own records, and the series may have further members that aren't given here. A pair of members is compared in the methods that have both. The methods disagree on it if two put it in opposite orders, each by more than any stated margin, and it's otherwise too close to tell if one is within that margin. Signs are counted likewise. A percentage is null where the mean size is within the margin. Agreement between methods doesn't show that they're right.", "quantities": [{"quantity": "the shallow state's energy over that on the face, in eV", "methods_and_checks": ["Plane-wave PAW DFT in VASP 6.6.1, with its usual datasets at 450 eV. rev-vdW-DF2 made the structures, from the proposals of the learned potential PET-MAD. RPBE, BEEF-vdW and r²SCAN+rVV10 are single points on those, with all lengths scaled to each one's own lattice. The face is an ideal one, in a small cell with no other defect, and energies are electronic unless they say otherwise. The shallow zone is the first 2 to 3 Å under the face, and the deep one the next as many. The values are for one atom going under, while any others stay on the face. Our check against measurements, mostly quoted ones, had only lone atoms in pure metals, with no halogen and only two on a lattice site. It added the interstitials' zero-point energies. For the deepest H's energy against the enthalpy of solution in the bulk, in 14 cases (H), rev-vdW-DF2 was off by a mean 0.11 eV (24% of their mean size), and by 21% in the changes between them, which met our mark. The first figure is 42% in RPBE, 52% in BEEF-vdW and 23% in r²SCAN+rVV10. For the face's state against the deepest, beside the enthalpy of segregation, in 15 cases (C, S, Si and H), rev-vdW-DF2 was off by a mean 0.29 eV (23% of their mean size), and by 56% in the changes between them, which missed our mark. The first figure is 25% in RPBE, 25% in BEEF-vdW and 30% in r²SCAN+rVV10. Those on a lattice site were off by 0.70 eV (50%) and 0.75 eV (79%), against measurements that we had marked beforehand as weak. For the barriers against measured ones, most of which are of diffusion in the bulk and were set beside the inner hop's, in 15 cases (C, H, N and O), rev-vdW-DF2 was off by a mean 0.24 eV (18% of their mean size), and by 34% in the changes between them, which missed our mark. The first figure is 17% in RPBE, 19% in BEEF-vdW and 19% in r²SCAN+rVV10."], "members": [{"member": "1.5 on each nm²", "rev-vdW-DF2": 2.1, "RPBE": 2.07, "BEEF-vdW": 2.01, "r²SCAN+rVV10": 2.19}, {"member": "4.5 on each nm²", "rev-vdW-DF2": 1.71, "RPBE": 1.85, "BEEF-vdW": 1.73, "r²SCAN+rVV10": 1.82}, {"member": "10.6 on each nm²", "note": "The state on the face isn't the lowest that was found. A structure with two guests bonded lies 0.80 eV lower, in rev-vdW-DF2 on the structures' mesh, and such structures weren't sought for themselves. ", "rev-vdW-DF2": 0.21, "RPBE": 0.17, "BEEF-vdW": 0.19, "r²SCAN+rVV10": 0.22}], "agreement": {"margin": 0.05, "all methods": {"on_each_member's_sign": {"agree": 3, "disagree": 0}, "on_each_pair's_order": {"agree": 3, "disagree": 0}}, "RPBE against rev-vdW-DF2": {"on_each_member's_sign": {"agree": 3, "disagree": 0}, "on_each_pair's_order": {"agree": 3, "disagree": 0}, "mean_difference": 0.0233, "mean_absolute_difference_as_percent_of_the_mean_size": 5.2, "mean_absolute_difference_in_changes_between_members_as_percent_of_their_mean_size": 9.5}, "BEEF-vdW against rev-vdW-DF2": {"on_each_member's_sign": {"agree": 3, "disagree": 0}, "on_each_pair's_order": {"agree": 3, "disagree": 0}, "mean_difference": -0.03, "mean_absolute_difference_as_percent_of_the_mean_size": 3.2, "mean_absolute_difference_in_changes_between_members_as_percent_of_their_mean_size": 5.8}, "r²SCAN+rVV10 against rev-vdW-DF2": {"on_each_member's_sign": {"agree": 3, "disagree": 0}, "on_each_pair's_order": {"agree": 3, "disagree": 0}, "mean_difference": 0.07, "mean_absolute_difference_as_percent_of_the_mean_size": 5.2, "mean_absolute_difference_in_changes_between_members_as_percent_of_their_mean_size": 5.3}}}, {"quantity": "the deep state's energy over that on the face, in eV", "methods_and_checks": ["Plane-wave PAW DFT in VASP 6.6.1, with its usual datasets at 450 eV. rev-vdW-DF2 made the structures, from the proposals of the learned potential PET-MAD. RPBE, BEEF-vdW and r²SCAN+rVV10 are single points on those, with all lengths scaled to each one's own lattice. The face is an ideal one, in a small cell with no other defect, and energies are electronic unless they say otherwise. The shallow zone is the first 2 to 3 Å under the face, and the deep one the next as many. The values are for one atom going under, while any others stay on the face. Our check against measurements, mostly quoted ones, had only lone atoms in pure metals, with no halogen and only two on a lattice site. It added the interstitials' zero-point energies. For the deepest H's energy against the enthalpy of solution in the bulk, in 14 cases (H), rev-vdW-DF2 was off by a mean 0.11 eV (24% of their mean size), and by 21% in the changes between them, which met our mark. The first figure is 42% in RPBE, 52% in BEEF-vdW and 23% in r²SCAN+rVV10. For the face's state against the deepest, beside the enthalpy of segregation, in 15 cases (C, S, Si and H), rev-vdW-DF2 was off by a mean 0.29 eV (23% of their mean size), and by 56% in the changes between them, which missed our mark. The first figure is 25% in RPBE, 25% in BEEF-vdW and 30% in r²SCAN+rVV10. Those on a lattice site were off by 0.70 eV (50%) and 0.75 eV (79%), against measurements that we had marked beforehand as weak. For the barriers against measured ones, most of which are of diffusion in the bulk and were set beside the inner hop's, in 15 cases (C, H, N and O), rev-vdW-DF2 was off by a mean 0.24 eV (18% of their mean size), and by 34% in the changes between them, which missed our mark. The first figure is 17% in RPBE, 19% in BEEF-vdW and 19% in r²SCAN+rVV10."], "members": [{"member": "1.5 on each nm²", "rev-vdW-DF2": 2.73, "RPBE": 2.75, "BEEF-vdW": 2.68, "r²SCAN+rVV10": 2.87}, {"member": "4.5 on each nm²", "rev-vdW-DF2": 2.39, "RPBE": 2.54, "BEEF-vdW": 2.45, "r²SCAN+rVV10": 2.52}, {"member": "10.6 on each nm²", "note": "The state on the face isn't the lowest that was found. A structure with two guests bonded lies 0.80 eV lower, in rev-vdW-DF2 on the structures' mesh, and such structures weren't sought for themselves. ", "rev-vdW-DF2": 0.87, "RPBE": 0.91, "BEEF-vdW": 0.89, "r²SCAN+rVV10": 0.92}], "agreement": {"margin": 0.05, "all methods": {"on_each_member's_sign": {"agree": 3, "disagree": 0}, "on_each_pair's_order": {"agree": 3, "disagree": 0}}, "RPBE against rev-vdW-DF2": {"on_each_member's_sign": {"agree": 3, "disagree": 0}, "on_each_pair's_order": {"agree": 3, "disagree": 0}, "mean_difference": 0.07, "mean_absolute_difference_as_percent_of_the_mean_size": 3.5, "mean_absolute_difference_in_changes_between_members_as_percent_of_their_mean_size": 7.0}, "BEEF-vdW against rev-vdW-DF2": {"on_each_member's_sign": {"agree": 3, "disagree": 0}, "on_each_pair's_order": {"agree": 3, "disagree": 0}, "mean_difference": 0.01, "mean_absolute_difference_as_percent_of_the_mean_size": 2.2, "mean_absolute_difference_in_changes_between_members_as_percent_of_their_mean_size": 5.9}, "r²SCAN+rVV10 against rev-vdW-DF2": {"on_each_member's_sign": {"agree": 3, "disagree": 0}, "on_each_pair's_order": {"agree": 3, "disagree": 0}, "mean_difference": 0.107, "mean_absolute_difference_as_percent_of_the_mean_size": 5.3, "mean_absolute_difference_in_changes_between_members_as_percent_of_their_mean_size": 4.8}}}, {"quantity": "the barrier from the face to the shallow state, in eV", "methods_and_checks": ["Plane-wave PAW DFT in VASP 6.6.1, with its usual datasets at 450 eV. rev-vdW-DF2 made the structures, from the proposals of the learned potential PET-MAD. RPBE, BEEF-vdW and r²SCAN+rVV10 are single points on those, with all lengths scaled to each one's own lattice. The face is an ideal one, in a small cell with no other defect, and energies are electronic unless they say otherwise. The shallow zone is the first 2 to 3 Å under the face, and the deep one the next as many. The values are for one atom going under, while any others stay on the face. Our check against measurements, mostly quoted ones, had only lone atoms in pure metals, with no halogen and only two on a lattice site. It added the interstitials' zero-point energies. For the deepest H's energy against the enthalpy of solution in the bulk, in 14 cases (H), rev-vdW-DF2 was off by a mean 0.11 eV (24% of their mean size), and by 21% in the changes between them, which met our mark. The first figure is 42% in RPBE, 52% in BEEF-vdW and 23% in r²SCAN+rVV10. For the face's state against the deepest, beside the enthalpy of segregation, in 15 cases (C, S, Si and H), rev-vdW-DF2 was off by a mean 0.29 eV (23% of their mean size), and by 56% in the changes between them, which missed our mark. The first figure is 25% in RPBE, 25% in BEEF-vdW and 30% in r²SCAN+rVV10. Those on a lattice site were off by 0.70 eV (50%) and 0.75 eV (79%), against measurements that we had marked beforehand as weak. For the barriers against measured ones, most of which are of diffusion in the bulk and were set beside the inner hop's, in 15 cases (C, H, N and O), rev-vdW-DF2 was off by a mean 0.24 eV (18% of their mean size), and by 34% in the changes between them, which missed our mark. The first figure is 17% in RPBE, 19% in BEEF-vdW and 19% in r²SCAN+rVV10."], "members": [{"member": "1.5 on each nm²", "rev-vdW-DF2": 2.3, "RPBE": 2.22, "BEEF-vdW": 2.13, "r²SCAN+rVV10": 2.36}, {"member": "4.5 on each nm²", "rev-vdW-DF2": 1.73, "RPBE": 1.85, "BEEF-vdW": 1.73, "r²SCAN+rVV10": 1.82}, {"member": "10.6 on each nm²", "note": "The state on the face isn't the lowest that was found. A structure with two guests bonded lies 0.80 eV lower, in rev-vdW-DF2 on the structures' mesh, and such structures weren't sought for themselves. ", "rev-vdW-DF2": 1.42, "RPBE": 1.4, "BEEF-vdW": 1.4, "r²SCAN+rVV10": 1.5}], "agreement": {"margin": 0.05, "all methods": {"on_each_member's_sign": {"agree": 3, "disagree": 0}, "on_each_pair's_order": {"agree": 3, "disagree": 0}}, "RPBE against rev-vdW-DF2": {"on_each_member's_sign": {"agree": 3, "disagree": 0}, "on_each_pair's_order": {"agree": 3, "disagree": 0}, "mean_difference": 0.00667, "mean_absolute_difference_as_percent_of_the_mean_size": 4.0, "mean_absolute_difference_in_changes_between_members_as_percent_of_their_mean_size": 22.7}, "BEEF-vdW against rev-vdW-DF2": {"on_each_member's_sign": {"agree": 3, "disagree": 0}, "on_each_pair's_order": {"agree": 3, "disagree": 0}, "mean_difference": -0.0633, "mean_absolute_difference_as_percent_of_the_mean_size": 3.5, "mean_absolute_difference_in_changes_between_members_as_percent_of_their_mean_size": 19.3}, "r²SCAN+rVV10 against rev-vdW-DF2": {"on_each_member's_sign": {"agree": 3, "disagree": 0}, "on_each_pair's_order": {"agree": 3, "disagree": 0}, "mean_difference": 0.0767, "mean_absolute_difference_as_percent_of_the_mean_size": 4.2, "mean_absolute_difference_in_changes_between_members_as_percent_of_their_mean_size": 3.4}}}, {"quantity": "the barrier from the shallow state to the deep state, in eV", "methods_and_checks": ["Plane-wave PAW DFT in VASP 6.6.1, with its usual datasets at 450 eV. rev-vdW-DF2 made the structures, from the proposals of the learned potential PET-MAD. RPBE, BEEF-vdW and r²SCAN+rVV10 are single points on those, with all lengths scaled to each one's own lattice. The face is an ideal one, in a small cell with no other defect, and energies are electronic unless they say otherwise. The shallow zone is the first 2 to 3 Å under the face, and the deep one the next as many. The values are for one atom going under, while any others stay on the face. Our check against measurements, mostly quoted ones, had only lone atoms in pure metals, with no halogen and only two on a lattice site. It added the interstitials' zero-point energies. For the deepest H's energy against the enthalpy of solution in the bulk, in 14 cases (H), rev-vdW-DF2 was off by a mean 0.11 eV (24% of their mean size), and by 21% in the changes between them, which met our mark. The first figure is 42% in RPBE, 52% in BEEF-vdW and 23% in r²SCAN+rVV10. For the face's state against the deepest, beside the enthalpy of segregation, in 15 cases (C, S, Si and H), rev-vdW-DF2 was off by a mean 0.29 eV (23% of their mean size), and by 56% in the changes between them, which missed our mark. The first figure is 25% in RPBE, 25% in BEEF-vdW and 30% in r²SCAN+rVV10. Those on a lattice site were off by 0.70 eV (50%) and 0.75 eV (79%), against measurements that we had marked beforehand as weak. For the barriers against measured ones, most of which are of diffusion in the bulk and were set beside the inner hop's, in 15 cases (C, H, N and O), rev-vdW-DF2 was off by a mean 0.24 eV (18% of their mean size), and by 34% in the changes between them, which missed our mark. The first figure is 17% in RPBE, 19% in BEEF-vdW and 19% in r²SCAN+rVV10."], "members": [{"member": "1.5 on each nm²", "rev-vdW-DF2": 1.83, "RPBE": 1.77, "BEEF-vdW": 1.74, "r²SCAN+rVV10": 1.94}, {"member": "10.6 on each nm²", "note": "The state on the face isn't the lowest that was found. A structure with two guests bonded lies 0.80 eV lower, in rev-vdW-DF2 on the structures' mesh, and such structures weren't sought for themselves. ", "rev-vdW-DF2": 1.38, "RPBE": 1.38, "BEEF-vdW": 1.35, "r²SCAN+rVV10": 1.45}], "agreement": {"margin": 0.05, "all methods": {"on_each_member's_sign": {"agree": 2, "disagree": 0}, "on_each_pair's_order": {"agree": 1, "disagree": 0}}, "RPBE against rev-vdW-DF2": {"on_each_member's_sign": {"agree": 2, "disagree": 0}, "on_each_pair's_order": {"agree": 1, "disagree": 0}, "mean_difference": -0.03, "mean_absolute_difference_as_percent_of_the_mean_size": 1.9, "mean_absolute_difference_in_changes_between_members_as_percent_of_their_mean_size": 13.3}, "BEEF-vdW against rev-vdW-DF2": {"on_each_member's_sign": {"agree": 2, "disagree": 0}, "on_each_pair's_order": {"agree": 1, "disagree": 0}, "mean_difference": -0.06, "mean_absolute_difference_as_percent_of_the_mean_size": 3.7, "mean_absolute_difference_in_changes_between_members_as_percent_of_their_mean_size": 13.3}, "r²SCAN+rVV10 against rev-vdW-DF2": {"on_each_member's_sign": {"agree": 2, "disagree": 0}, "on_each_pair's_order": {"agree": 1, "disagree": 0}, "mean_difference": 0.09, "mean_absolute_difference_as_percent_of_the_mean_size": 5.6, "mean_absolute_difference_in_changes_between_members_as_percent_of_their_mean_size": 8.9}}}]}